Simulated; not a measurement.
{"formula": "Nb3Mo5", "space_group": "Imm2", "property": "optical response and colour of a metal", "method": {"name": "r²SCAN", "program": "dft", "known_error": "In our tests on 21 metals, its reflectance near 633 nm missed the measured one by 4 percentage points in the median, but by 19 to 28 in copper, TiN and AuAl₂, and in an earlier test by 38 in VN."}, "notes": ["The spectrum is that of independent particles, without local fields or spin–orbit coupling. The free electrons' damping isn't calculated, but taken as 0.1 eV. The transitions between bands are smeared by 0.1 eV, and their lifetimes, which would smooth peaks and dips, are left out.", "A reflectance is a flat surface's at normal incidence, and the colour is that of its mirror reflection in daylight. They and ε are means over polarisations. The film is free-standing and has that mean ε, and the sunlight is AM1.5G. The sphere is far smaller than the wavelength, and a value for a range is a mean over photon energy.", "The lowest plasmon is taken as the first energy at which ε₁ rises through zero with an ε₂ under 2, or under 5 if that zero is sharp. The strongest peak of energy loss can lie far higher. Over 8 eV ε₁ often grazes zero, so the plasmon can be many eV wide, and another zero could have counted. Its energy hasn't been tested against measurement."], "values": {"unscreened_plasma_energy_of_free_electrons_eV": 6.99, "least_unscreened_plasma_energy_over_polarisations_eV": 6.08, "polarisation_of_plasmon_and_onset": "along b", "lowest_plasmon_eV": 11.12, "interband_onset_eV": null, "reflectance_percent": {"450 nm": 59, "550 nm": 61, "633 nm": 62, "650 nm": 62}, "permittivity_at_633_nm": {"ε1": -3.4, "ε2": 29}, "interband_ε2": {"0.5 eV": 77, "0.75 eV": 47, "1 eV": 39, "1.25 eV": 37, "1.5 eV": 33, "2 eV": 28, "3 eV": 20, "5 eV": 20}, "plasmonic_quality_−ε1/ε2_at_633_nm": 0.12, "colour_CIELAB": {"L*": 82, "a*": -1, "b*": 1, "C*": 1}, "sunlight_absorbed_by_an_opaque_piece_percent": 32, "daylight_through_a_10_nm_film_percent": 14, "width_of_hyperbolic_range_eV": 0.0, "absorption_of_a_small_sphere_in_water_um2_per_um3": {"400 to 700 nm": 11, "700 to 1350 nm": 3.6}, "mean_interband_ε2_from_800_to_2500_nm": 44}, "structure": {"cell": {"a": 3.201, "b": 4.521, "c": 18.159}, "sites": [["Nb", "2a", 0, 0, 0], ["Nb", "2a", 0, 0, 0.2453], ["Nb", "2b", 0, 0.5, 0.3694], ["Mo", "2a", 0, 0, 0.4968], ["Mo", "2a", 0, 0, 0.7436], ["Mo", "2b", 0, 0.5, 0.1221], ["Mo", "2b", 0, 0.5, 0.6213], ["Mo", "2b", 0, 0.5, 0.8739]], "relaxed_in": "r²SCAN", "starting_structure": "a calculated one from the Alexandria database"}, "ground_state": {"method": "r²SCAN", "program": "dft", "energy_above_hull_meV_per_atom": 14, "magnetic_order": "none"}, "notes_on_the_results": {"notes": ["The free electrons' plasma energy is 6.99 eV (7.3 along a, 7.5 along b and 6.1 along c). The plasmon is given for light polarised along b, where the crystal conducts best. That polarisation's ε₁ first rises through zero at 3.15 eV, but with an ε₂ of 19 that is too damped to count as a plasmon. The lowest zero that is sharp, or has little loss, is the plasmon at 11.12 eV.", "Up to 8 eV, the mean ε₂ of the transitions between bands has a local peak of 24 at 4.4 eV. For light polarised along b, the ε₂ of the transitions between bands is already over 1 at 0.3 eV, the lowest energy that is looked at, so no onset is given. A clear window, in which it stays under 1 just above the plasmon, is looked for only where the plasmon lies under 5 eV.", "The absorption of a small sphere of it in water has no strong, clear peak between 0.5 and 5 eV, but rises to 23 μm² per μm³ by 5 eV. The sphere's plasmon needs ε₁ near −3.5 and a small ε₂.", "From 3.15 eV to 3.34 eV, ε₁ is negative for one polarisation and positive for another, and that is the widest of several such stretches. But to count as hyperbolic it has to be larger in size than ε₂ in both, and no such range is 0.05 eV wide. Within that stretch it comes nearest at 3.27 eV, where ε is −0.65 + 19i along a, 0.61 + 20i along b and −0.24 + 20i along c."]}, "run_times": {"this_property": ["r²SCAN single point with independent-particle optics (8 atoms, 512 k-points, 137 bands, k·p interpolation between the k-points): 7.4 min on 4 vCPUs (Intel Xeon)."]}}